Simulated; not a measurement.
{"material": "amorphous SiO₂/largely crystalline HfO₂ with an oxide layer of 75% Ta and 25% Li", "family": "dipole layers between amorphous silica and largely crystalline hafnia", "design": {"dopant": "Li", "codopant": "Ta", "share": 75}, "added_cations_1e14_per_cm2": {"Li": 1.81, "Ta": 5.44}, "method": "Learned potentials made this structure. NEP89 quenched the two films, and PET-MAD relaxed them, and then, with every mass set to 25 u, melted the middle of the stack at 5000 K, held it at 3200 K for 4.5 ps, cooled it to 1400 K in 9 ps and then to 100 K, and relaxed it. r²SCAN at 500 eV (PAW, Γ point, dipole correction) then relaxed it for up to 12 steps, towards 0.12 eV/Å. Atoms tagged 0 stayed where the potentials put them, and those tagged 2 moved as one body. The undoped stacks' and crystalline oxides' values were calculated beforehand in the DFT code, with the same PAW files. A threshold shift is the vacuum step of a blank, which is the same stack with a layer of HfO₂, less this stack's.", "check_against_measurements": "This method missed its check: for six elements, differences between mean shifts were 0.32 V off, where 0.25 was allowed and predicting no change gives 0.44. That supports a large change's direction, and not its size. The other quantities are unchecked. No measured shift was compared for Li.", "limits": "There is no silicon channel, gate metal or fixed charge, and the layer was put at the interface by hand. The potentials have no explicit long-range electrostatics. PET-MAD's energies favour large dipoles more than r²SCAN's do, so it probably exaggerates differences between layers. The slab's free faces can set its gap. The melt's height is fixed by an assumed volume for each oxide, which the added thickness mostly repeats.", "note": "This is one small glass. Its step scatters from glass to glass by 0.6 to 1.2 V, depending on the layer, so only the mean of many is a prediction. A state's shares are as the DFT code divides it among the atoms, and another division would give other shares.", "zero_of_the_shifts": "The blank only adds HfO₂ to HfO₂, which should shift nothing, yet its vacuum step lies 0.26 ± 0.05 V from that of the stack with no layer, for an unknown cause. So the zero of these shifts is unsure by about that much, and those from the blank were mostly more negative than the measured ones.", "threshold_shift_of_all_cells_V": {"mean": -0.517, "standard_error": 0.08, "cells": 126, "mean_from_the_stack_with_no_layer": -0.257}, "r2SCAN": {"vacuum_step_hafnia_less_silica_eV": -1.351, "slab_gap_eV": 3.897, "highest_filled_state_shares": {"Si": 0.0, "O": 0.95, "Hf": 0.05, "Ta": 0.0, "Li": 0.0}, "lowest_empty_state_shares": {"Si": 0.0, "O": 0.38, "Hf": 0.54, "Ta": 0.08, "Li": 0.0}, "threshold_shift_V": -0.189, "largest_force_left_eV_per_angstrom": 0.092, "dopants": {"Li": {"effective_coordination_number": 3.77, "oxygen_bond_angstrom": 1.982, "share_of_its_oxygens_on_Si": 0.29, "share_of_its_oxygens_on_Hf": 0.71}, "Ta": {"effective_coordination_number": 5.02, "oxygen_bond_angstrom": 1.939, "share_of_its_oxygens_on_Si": 0.37, "share_of_its_oxygens_on_Hf": 0.52}}, "Si_O_Si_bridges": 43, "oxygens_on_one_Si": 10, "O_O_bonds": 0}, "structure_from_the_learned_potentials": {"cell_angstrom": [10.5, 10.5, 30.0], "elements": "Si O Si O O O O Si Si Si O Si Si O O O O O Si O O O Si Si O O Si O O Si Si O Si O O O O O Si O O Si O O O O O Si Si O O O O Si Si O O O O O O Si Si O O O O Si O Si O O O Hf Hf O Hf Hf O Hf Hf O O O O O O O O O Hf Hf Hf O O O O O O O Hf Hf Hf Hf O O O O Hf O O O Hf O O Hf O O O O O Hf O O O O O Hf O O O O Hf O Hf Hf Hf Hf O O O O O Hf Ta O O Ta Li O Ta Ta Ta O O O O O O O Li O O O Ta O O O", "tags": "111110010000110110011101010101100001001110000101001011000001110010111011222111211211211111222111121211121212111112122212112122121112111112111221111111111111111111111111", "positions_angstrom": [[6.352, 6.939, 10.016], [4.01, 1.559, 12.374], [0.609, 3.797, 10.979], [4.723, 10.065, 10.892], [7.221, 0.428, 10.186], [4.228, 0.771, 6.397], [3.615, 0.023, 8.752], [0.8, 6.576, 10.387], [8.544, 1.323, 6.513], [1.654, 8.799, 7.017], [7.317, 7.693, 6.494], [6.32, 3.353, 6.549], [8.166, 3.288, 11.574], [7.071, 3.335, 10.372], [10.498, 6.438, 8.938], [6.055, 3.938, 13.992], [0.208, 5.35, 11.248], [3.289, 8.769, 6.848], [4.272, 9.977, 7.366], [6.83, 8.431, 10.385], [1.039, 9.78, 12.6], [8.161, 4.655, 12.426], [1.027, 1.058, 6.228], [5.674, 3.188, 9.558], [3.034, 5.487, 8.414], [4.676, 2.033, 10.011], [7.544, 6.204, 7.137], [0.302, 7.986, 10.962], [8.376, 9.32, 8.377], [6.309, 9.834, 10.991], [6.955, 2.558, 14.092], [3.107, 3.1, 7.523], [0.102, 6.146, 7.358], [7.594, 2.522, 5.964], [7.888, 10.376, 6.097], [8.091, 2.824, 15.23], [9.104, 5.886, 6.83], [1.35, 9.315, 8.559], [3.875, 0.956, 10.881], [9.844, 10.403, 10.302], [2.452, 6.405, 10.588], [2.081, 4.222, 8.058], [1.308, 1.248, 7.834], [0.946, 4.78, 7.051], [2.177, 1.953, 5.45], [9.674, 2.986, 11.007], [8.712, 1.345, 8.157], [7.754, 9.222, 13.414], [7.343, 9.203, 7.097], [6.665, 4.953, 6.556], [6.357, 6.173, 11.46], [1.139, 9.95, 5.97], [7.421, 7.64, 13.517], [3.774, 5.858, 9.752], [8.544, 0.18, 9.281], [5.803, 9.532, 7.489], [6.145, 2.661, 8.027], [0.892, 7.412, 6.709], [7.179, 6.339, 8.716], [8.148, 5.606, 14.868], [1.376, 3.724, 9.504], [10.327, 9.406, 11.541], [2.012, 0.276, 8.945], [4.918, 3.121, 5.712], [3.606, 2.707, 14.604], [10.025, 1.533, 5.868], [2.249, 0.822, 10.472], [4.22, 1.329, 13.946], [4.793, 4.551, 9.905], [3.613, 2.255, 6.223], [4.787, 7.096, 9.603], [6.569, 9.919, 12.575], [1.938, 9.692, 22.701], [8.944, 8.021, 23.831], [0.205, 5.584, 22.223], [3.792, 3.386, 17.257], [8.958, 2.641, 21.546], [7.113, 4.539, 18.5], [8.954, 4.595, 22.728], [2.081, 6.587, 16.33], [5.264, 7.116, 19.949], [7.195, 6.776, 23.959], [2.203, 2.723, 19.322], [6.94, 1.209, 21.382], [5.442, 1.628, 23.406], [6.316, 4.959, 16.76], [7.601, 9.233, 19.928], [8.739, 6.164, 18.552], [4.039, 6.186, 16.643], [3.735, 1.406, 21.507], [3.685, 0.293, 23.238], [7.186, 0.292, 23.25], [5.442, 8.029, 23.825], [2.293, 7.851, 17.962], [3.749, 3.794, 21.026], [7.904, 0.341, 17.371], [1.905, 5.278, 18.117], [3.697, 9.215, 24.541], [5.202, 0.26, 18.725], [8.945, 1.625, 23.421], [0.105, 0.049, 19.565], [10.434, 5.146, 18.458], [3.914, 9.472, 18.034], [3.705, 5.587, 22.221], [1.998, 10.029, 19.342], [1.944, 1.629, 23.403], [7.193, 6.381, 20.359], [1.933, 7.122, 22.024], [4.557, 4.485, 15.577], [0.091, 8.79, 20.594], [9.106, 3.823, 17.582], [6.762, 2.637, 18.732], [1.994, 2.645, 21.586], [5.455, 4.601, 22.718], [9.086, 9.302, 12.537], [0.184, 0.291, 23.248], [5.435, 7.121, 22.019], [3.694, 6.774, 23.962], [9.72, 9.023, 18.251], [0.19, 9.211, 24.55], [0.295, 6.256, 20.174], [7.033, 0.625, 19.289], [7.184, 9.214, 24.55], [5.546, 7.853, 18.198], [1.954, 4.599, 22.72], [0.195, 6.77, 23.968], [7.248, 3.716, 21.123], [7.21, 5.585, 22.221], [0.156, 3.691, 21.038], [5.331, 5.12, 19.24], [3.92, 8.649, 20.053], [5.444, 9.694, 22.689], [3.463, 4.402, 18.97], [0.054, 5.752, 16.476], [5.829, 7.366, 16.271], [8.876, 7.734, 19.95], [5.442, 2.696, 21.732], [1.941, 8.024, 23.83], [4.928, 9.086, 16.18], [8.994, 1.484, 19.805], [0.432, 1.134, 21.387], [8.948, 7.118, 22.023], [8.938, 9.688, 22.704], [1.972, 8.007, 20.025], [9.255, 4.397, 15.61], [2.576, 4.95, 14.932], [1.983, 8.153, 15.042], [2.033, 1.987, 17.492], [9.049, 1.951, 17.782], [1.218, 3.07, 16.224], [1.562, 9.92, 14.408], [8.878, 9.438, 16.562], [1.651, 3.242, 14.193], [0.357, 1.215, 17.889], [5.8, 1.409, 14.478], [1.274, 1.407, 14.282], [10.471, 9.793, 15.523], [1.56, 3.358, 12.246], [7.65, 2.172, 12.672], [10.417, 4.082, 14.208], [6.21, 0.024, 15.822], [3.437, 10.468, 14.305], [3.383, 6.195, 20.25], [2.917, 0.472, 16.934], [6.89, 5.841, 13.284], [7.795, 7.934, 16.49], [5.396, 6.226, 14.488], [7.841, 9.941, 14.836]]}, "structure_after_r2SCAN": {"cell_angstrom": [10.5, 10.5, 30.0], "elements": "Si O Si O O O O Si Si Si O Si Si O O O O O Si O O O Si Si O O Si O O Si Si O Si O O O O O Si O O Si O O O O O Si Si O O O O Si Si O O O O O O Si Si O O O O Si O Si O O O Hf Hf O Hf Hf O Hf Hf O O O O O O O O O Hf Hf Hf O O O O O O O Hf Hf Hf Hf O O O O Hf O O O Hf O O Hf O O O O O Hf O O O O O Hf O O O O Hf O Hf Hf Hf Hf O O O O O Hf Ta O O Ta Li O Ta Ta Ta O O O O O O O Li O O O Ta O O O", "tags": "111110010000110110011101010101100001001110000101001011000001110010111011222111211211211111222111121211121212111112122212112122121112111112111221111111111111111111111111", "positions_angstrom": [[6.326, 6.987, 9.966], [4.072, 1.714, 12.249], [0.567, 3.808, 10.919], [4.684, 10.111, 10.88], [7.164, 0.479, 10.086], [4.228, 0.771, 6.397], [3.615, 0.023, 8.752], [0.813, 6.58, 10.381], [8.544, 1.323, 6.513], [1.654, 8.799, 7.017], [7.317, 7.693, 6.494], [6.32, 3.353, 6.549], [8.14, 3.304, 11.515], [7.036, 3.333, 10.336], [10.498, 6.438, 8.938], [6.015, 3.929, 13.825], [0.198, 5.358, 11.23], [3.289, 8.769, 6.848], [4.272, 9.977, 7.366], [6.771, 8.49, 10.293], [0.817, 9.822, 12.692], [8.102, 4.685, 12.339], [1.027, 1.058, 6.228], [5.645, 3.202, 9.531], [3.034, 5.487, 8.414], [4.603, 2.059, 9.884], [7.544, 6.204, 7.137], [0.39, 8.012, 10.939], [8.376, 9.32, 8.377], [6.271, 9.89, 10.908], [6.927, 2.557, 13.996], [3.107, 3.1, 7.523], [0.102, 6.146, 7.358], [7.594, 2.522, 5.964], [7.888, 10.376, 6.097], [8.016, 2.832, 15.161], [9.104, 5.886, 6.83], [1.35, 9.315, 8.559], [3.852, 1.005, 10.817], [9.738, 10.365, 10.394], [2.459, 6.382, 10.597], [2.081, 4.222, 8.058], [1.308, 1.248, 7.834], [0.946, 4.78, 7.051], [2.177, 1.953, 5.45], [9.633, 3.012, 10.918], [8.712, 1.345, 8.157], [7.636, 9.152, 13.356], [7.343, 9.203, 7.097], [6.665, 4.953, 6.556], [6.338, 6.259, 11.421], [1.139, 9.95, 5.97], [6.974, 7.718, 13.74], [3.771, 5.862, 9.749], [8.544, 0.18, 9.281], [5.803, 9.532, 7.489], [6.145, 2.661, 8.027], [0.892, 7.412, 6.709], [7.179, 6.339, 8.716], [8.05, 5.652, 14.757], [1.357, 3.722, 9.472], [10.222, 9.316, 11.594], [2.012, 0.276, 8.945], [4.918, 3.121, 5.712], [3.504, 2.715, 14.484], [10.025, 1.533, 5.868], [2.223, 0.835, 10.462], [4.177, 1.38, 13.806], [4.79, 4.569, 9.923], [3.613, 2.255, 6.223], [4.764, 7.108, 9.54], [6.594, 9.982, 12.471], [1.778, 9.777, 22.428], [8.784, 8.105, 23.558], [0.045, 5.669, 21.949], [3.646, 3.336, 17.076], [8.793, 2.695, 21.236], [6.968, 4.542, 18.319], [8.794, 4.679, 22.455], [1.947, 6.559, 16.168], [5.148, 7.237, 19.658], [7.035, 6.86, 23.686], [2.035, 2.734, 19.093], [6.767, 1.278, 21.122], [5.283, 1.713, 23.132], [6.187, 4.875, 16.564], [7.27, 9.185, 19.674], [8.653, 6.129, 18.411], [3.912, 6.17, 16.452], [3.566, 1.495, 21.237], [3.526, 0.378, 22.965], [7.027, 0.377, 22.976], [5.282, 8.114, 23.551], [2.146, 7.895, 17.747], [3.592, 3.87, 20.765], [7.715, 0.374, 17.188], [1.766, 5.3, 17.964], [3.537, 9.3, 24.268], [4.986, 0.325, 18.34], [8.785, 1.709, 23.148], [-0.051, 0.121, 19.353], [10.331, 5.065, 18.437], [3.748, 9.466, 17.7], [3.545, 5.672, 21.948], [1.838, 10.137, 19.076], [1.784, 1.713, 23.13], [7.042, 6.448, 20.102], [1.774, 7.207, 21.751], [4.449, 4.46, 15.422], [-0.066, 8.908, 20.418], [8.958, 3.826, 17.46], [6.509, 2.656, 18.592], [1.856, 2.714, 21.301], [5.295, 4.686, 22.445], [8.946, 8.859, 12.467], [0.024, 0.375, 22.975], [5.275, 7.206, 21.745], [3.535, 6.858, 23.688], [9.54, 9.082, 18.136], [0.03, 9.295, 24.276], [0.186, 6.406, 19.949], [6.793, 0.629, 19.045], [7.024, 9.298, 24.276], [5.298, 7.875, 17.847], [1.794, 4.683, 22.446], [0.035, 6.855, 23.695], [7.1, 3.8, 20.849], [7.05, 5.67, 21.948], [-0.08, 3.857, 20.558], [5.197, 5.209, 19.009], [3.776, 8.75, 19.766], [5.284, 9.778, 22.416], [3.357, 4.442, 18.726], [-0.068, 5.74, 16.356], [5.7, 7.445, 15.91], [8.716, 7.798, 19.7], [5.295, 2.787, 21.458], [1.781, 8.109, 23.556], [4.826, 9.16, 15.849], [8.781, 1.483, 19.567], [0.246, 1.303, 21.133], [8.788, 7.202, 21.75], [8.778, 9.773, 22.43], [1.828, 8.103, 19.785], [9.185, 4.44, 15.515], [2.426, 4.945, 14.778], [1.975, 8.17, 14.932], [1.858, 1.948, 17.278], [8.83, 1.971, 17.52], [1.059, 3.16, 16.146], [1.535, 9.967, 14.448], [8.737, 9.472, 16.409], [1.532, 3.265, 14.084], [0.15, 1.26, 17.649], [5.74, 1.45, 14.392], [1.157, 1.448, 14.265], [10.404, 9.739, 15.494], [1.52, 3.33, 12.156], [7.662, 2.17, 12.602], [10.276, 4.071, 14.066], [6.144, 0.112, 15.733], [3.378, 10.516, 14.038], [3.258, 6.295, 19.999], [2.553, 0.348, 16.523], [6.787, 5.805, 13.227], [7.656, 7.976, 16.386], [5.174, 6.12, 14.288], [7.841, 10.016, 14.687]]}, "run_times": ["melt and quench of 2 cells with the learned potential PET-MAD, 64 runs (168 atoms): 2,199 to 11,601 s each on 4 vCPUs (AMD EPYC, Intel Xeon).", "r²SCAN relaxation, 127 runs (168 atoms): 124 to 690 s each on 16 vCPUs (AMD EPYC, Intel Xeon).", "HSE06 single point, 4 runs (168 atoms): 436 to 1,161 s each on 16 vCPUs (AMD EPYC, Intel Xeon)."]}